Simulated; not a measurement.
{"material": "amorphous SiO₂/largely crystalline HfO₂ with an oxide layer of 75% Al and 25% Ga", "family": "dipole layers between amorphous silica and largely crystalline hafnia", "design": {"dopant": "Ga", "codopant": "Al", "share": 75}, "added_cations_1e14_per_cm2": {"Al": 5.44, "Ga": 1.81}, "method": "Learned potentials made this structure. NEP89 quenched the two films, and PET-MAD relaxed them, and then, with every mass set to 25 u, melted the middle of the stack at 5000 K, held it at 3200 K for 4.5 ps, cooled it to 1400 K in 9 ps and then to 100 K, and relaxed it. r²SCAN at 500 eV (PAW, Γ point, dipole correction) then relaxed it for up to 12 steps, towards 0.12 eV/Å. Atoms tagged 0 stayed where the potentials put them, and those tagged 2 moved as one body. The undoped stacks' and crystalline oxides' values were calculated beforehand in the DFT code, with the same PAW files. A threshold shift is the vacuum step of a blank, which is the same stack with a layer of HfO₂, less this stack's.", "check_against_measurements": "This method missed its check: for six elements, differences between mean shifts were 0.32 V off, where 0.25 was allowed and predicting no change gives 0.44. That supports a large change's direction, and not its size. The other quantities are unchecked. Measured with Al alone, in other stacks: +40 mV for each 10¹⁴/cm² (Suarez-Segovia et al., IEEE Electron Device Letters), and +0.12 V for 0.56 nm of its oxide (Zheng et al., IEEE Transactions on Electron Devices, 2022). No measured shift was compared for Ga.", "limits": "There is no silicon channel, gate metal or fixed charge, and the layer was put at the interface by hand. The potentials have no explicit long-range electrostatics. PET-MAD's energies favour large dipoles more than r²SCAN's do, so it probably exaggerates differences between layers. The slab's free faces can set its gap. The melt's height is fixed by an assumed volume for each oxide, which the added thickness mostly repeats.", "note": "This is one small glass. Its step scatters from glass to glass by 0.6 to 1.2 V, depending on the layer, so only the mean of many is a prediction. A state's shares are as the DFT code divides it among the atoms, and another division would give other shares.", "zero_of_the_shifts": "The blank only adds HfO₂ to HfO₂, which should shift nothing, yet its vacuum step lies 0.26 ± 0.05 V from that of the stack with no layer, for an unknown cause. So the zero of these shifts is unsure by about that much, and those from the blank were mostly more negative than the measured ones.", "threshold_shift_of_all_cells_V": {"mean": 0.193, "standard_error": 0.076, "cells": 128, "mean_from_the_stack_with_no_layer": 0.458}, "r2SCAN": {"vacuum_step_hafnia_less_silica_eV": -1.495, "slab_gap_eV": 4.258, "highest_filled_state_shares": {"Si": 0.0, "O": 0.96, "Hf": 0.02, "Al": 0.02, "Ga": 0.0}, "lowest_empty_state_shares": {"Si": 0.0, "O": 0.42, "Hf": 0.55, "Al": 0.01, "Ga": 0.02}, "threshold_shift_V": -0.014, "largest_force_left_eV_per_angstrom": 0.188, "dopants": {"Al": {"effective_coordination_number": 3.97, "oxygen_bond_angstrom": 1.769, "share_of_its_oxygens_on_Si": 0.5, "share_of_its_oxygens_on_Hf": 0.59}, "Ga": {"effective_coordination_number": 4.24, "oxygen_bond_angstrom": 1.867, "share_of_its_oxygens_on_Si": 0.11, "share_of_its_oxygens_on_Hf": 0.78}}, "Si_O_Si_bridges": 42, "oxygens_on_one_Si": 12, "O_O_bonds": 0}, "structure_from_the_learned_potentials": {"cell_angstrom": [10.5, 10.5, 28.0], "elements": "Si O O O O O O Si O Si O O Si O Si Si O O O O O O O Si O Si Si Si O Si O O Si O Si O O O Si Si O O O O O O Si Si O O O O O O Si Si O O O O O Si Si O O O O Si O Si O Si O Hf Hf O Hf Hf Hf O O Hf Hf O O Hf Hf O Hf O O O O O O O Hf O Hf Hf O O O Hf O O O O O O Hf O O Hf O O O Hf O O O Hf O O O Hf O Hf O O O O O O O Hf Hf O Hf Hf O O O O Al Al O O O Al Al O O Al O O O O O Al Ga Ga O O", "tags": "00010101010100010110011010101001110000010110100111100011001011001011111012222121222122121121212221111221221122111111122222211221112121211221211111111111111111111111", "positions_angstrom": [[4.192, 7.309, 6.178], [10.113, 2.678, 6.854], [5.676, 0.878, 5.056], [5.755, 5.639, 14.363], [7.445, 2.252, 6.562], [4.32, 4.8, 12.269], [2.158, 2.069, 6.333], [5.11, 8.998, 11.727], [2.629, 6.923, 5.951], [1.353, 2.357, 12.41], [1.363, 6.406, 8.279], [2.772, 6.112, 10.569], [7.486, 5.762, 8.513], [6.693, 7.176, 8.4], [5.198, 10.013, 5.875], [8.577, 0.297, 9.733], [8.448, 8.192, 6.312], [7.748, 5.285, 10.016], [9.003, 7.492, 10.808], [10.499, 6.681, 5.911], [5.989, 3.708, 5.188], [3.634, 3.475, 10.14], [1.001, 8.107, 10.192], [3.377, 1.341, 7.129], [10.466, 8.756, 12.544], [1.363, 6.176, 6.651], [9.768, 0.938, 14.247], [5.959, 2.256, 5.939], [7.659, 0.9, 10.974], [1.162, 3.162, 7.015], [6.44, 9.789, 6.897], [9.057, 5.024, 12.249], [1.392, 6.573, 9.879], [9.849, 10.133, 10.484], [8.837, 1.728, 7.159], [5.156, 6.067, 5.819], [8.263, 9.516, 8.715], [6.666, 4.734, 7.559], [5.213, 7.354, 9.016], [0.17, 5.214, 12.288], [4.788, 8.552, 5.272], [4.154, 10.287, 11.703], [5.016, 5.815, 9.701], [4.737, 2.256, 7.039], [6.677, 9.406, 12.143], [1.644, 3.34, 8.57], [6.424, 5.077, 5.965], [7.187, 0.419, 12.458], [0.236, 10.167, 14.633], [2.624, 1.753, 13.199], [1.15, 3.964, 12.594], [8.926, 6.031, 7.829], [8.643, 1.626, 8.767], [3.774, 10.405, 6.545], [4.296, 4.906, 13.912], [8.235, 6.129, 11.316], [4.245, 7.67, 7.776], [7.83, 5.786, 5.464], [5.094, 8.404, 10.217], [1.404, 4.589, 6.328], [0.29, 6.279, 13.562], [10.175, 8.618, 10.997], [8.938, 6.659, 6.319], [8.978, 0.225, 6.547], [0.004, 1.742, 13.058], [2.813, 1.052, 8.626], [0.389, 5.63, 10.736], [2.48, 2.413, 9.586], [1.563, 1.978, 10.843], [3.964, 5.018, 10.673], [7.03, 6.602, 12.21], [8.029, 9.513, 7.105], [5.474, 1.053, 16.523], [9.52, 1.491, 22.517], [4.272, 9.324, 21.416], [0.773, 7.885, 22.94], [6.021, 1.489, 22.517], [0.908, 3.16, 17.085], [9.52, 6.74, 22.516], [4.462, 9.518, 19.055], [2.522, 8.208, 21.123], [7.77, 9.327, 21.419], [2.522, 6.737, 22.513], [6.575, 6.934, 17.694], [0.768, 5.445, 22.883], [0.771, 4.074, 21.414], [9.62, 5.186, 18.868], [7.766, 5.447, 22.889], [2.42, 0.434, 18.756], [0.717, 9.467, 19.292], [7.772, 2.639, 22.943], [0.866, 6.659, 19.153], [6.021, 2.96, 21.128], [3.214, 5.902, 14.516], [7.772, 7.889, 22.944], [4.27, 7.886, 22.942], [7.77, 4.077, 21.417], [0.901, 4.147, 19.128], [8.052, 7.866, 16.599], [6.042, 0.403, 18.556], [7.69, 9.769, 19.389], [2.521, 2.957, 21.122], [4.269, 2.636, 22.942], [0.597, 8.021, 17.727], [7.766, 0.198, 22.892], [9.509, 0.238, 20.932], [6.976, 8.337, 14.833], [6.498, 9.397, 17.177], [0.774, 2.636, 22.941], [2.517, 0.233, 20.931], [2.581, 5.563, 18.737], [4.409, 8.338, 16.1], [10.142, 7.605, 15.601], [4.23, 2.808, 16.634], [0.689, 1.439, 18.457], [2.065, 8.466, 14.667], [9.771, 1.729, 15.692], [0.772, 9.324, 21.415], [9.52, 8.212, 21.128], [6.016, 0.237, 20.932], [0.768, 0.195, 22.884], [4.271, 4.075, 21.415], [2.518, 5.483, 20.93], [7.89, 1.388, 17.98], [5.665, 4.282, 17.058], [6.021, 6.738, 22.516], [6.015, 5.486, 20.93], [5.878, 5.321, 18.812], [4.09, 1.551, 18.524], [0.409, 4.597, 15.842], [4.272, 0.195, 22.887], [9.296, 6.832, 17.849], [6.022, 8.21, 21.128], [4.239, 4.286, 19.372], [9.509, 5.487, 20.931], [5.63, 9.864, 15.356], [9.41, 0.191, 18.791], [9.521, 2.962, 21.128], [2.521, 1.488, 22.515], [2.11, 10.464, 15.334], [4.271, 5.444, 22.886], [2.194, 6.899, 17.034], [7.717, 4.57, 19.324], [2.735, 4.082, 17.288], [6.269, 7.213, 13.587], [0.426, 8.21, 14.077], [2.059, 9.692, 17.164], [4.329, 3.489, 14.726], [4.812, 8.017, 12.999], [8.44, 2.471, 16.655], [3.043, 7.284, 15.514], [8.217, 5.948, 15.528], [9.409, 9.349, 17.321], [4.169, 0.934, 12.99], [7.447, 3.066, 15.415], [9.418, 3.568, 17.632], [4.278, 6.716, 18.794], [8.337, 0.444, 13.646], [5.933, 1.138, 13.228], [9.975, 5.849, 15.148], [5.022, 8.114, 17.883], [6.828, 4.702, 15.568], [3.931, 0.025, 14.522], [2.34, 1.769, 16.283]]}, "structure_after_r2SCAN": {"cell_angstrom": [10.5, 10.5, 28.0], "elements": "Si O O O O O O Si O Si O O Si O Si Si O O O O O O O Si O Si Si Si O Si O O Si O Si O O O Si Si O O O O O O Si Si O O O O O O Si Si O O O O O Si Si O O O O Si O Si O Si O Hf Hf O Hf Hf Hf O O Hf Hf O O Hf Hf O Hf O O O O O O O Hf O Hf Hf O O O Hf O O O O O O Hf O O Hf O O O Hf O O O Hf O O O Hf O Hf O O O O O O O Hf Hf O Hf Hf O O O O Al Al O O O Al Al O O Al O O O O O Al Ga Ga O O", "tags": "00010101010100010110011010101001110000010110100111100011001011001011111012222121222122121121212221111221221122111111122222211221112121211221211111111111111111111111", "positions_angstrom": [[4.192, 7.309, 6.178], [10.113, 2.678, 6.854], [5.676, 0.878, 5.056], [5.783, 5.506, 14.141], [7.445, 2.252, 6.562], [4.383, 4.666, 12.128], [2.158, 2.069, 6.333], [4.906, 9.023, 11.712], [2.629, 6.923, 5.951], [1.183, 2.251, 12.317], [1.363, 6.406, 8.279], [2.752, 5.988, 10.562], [7.486, 5.762, 8.513], [6.693, 7.176, 8.4], [5.198, 10.013, 5.875], [8.643, 0.272, 9.69], [8.448, 8.192, 6.312], [7.721, 5.188, 9.981], [9.01, 7.406, 10.49], [10.499, 6.681, 5.911], [5.989, 3.708, 5.188], [3.684, 3.406, 10.047], [1.052, 8.0, 10.321], [3.377, 1.341, 7.129], [10.043, 8.63, 12.451], [1.363, 6.176, 6.651], [9.659, 0.858, 14.051], [5.959, 2.256, 5.939], [7.692, 0.732, 10.923], [1.162, 3.162, 7.015], [6.44, 9.789, 6.897], [9.018, 5.09, 12.205], [1.392, 6.485, 9.873], [9.966, 10.092, 10.34], [8.837, 1.728, 7.159], [5.156, 6.067, 5.819], [8.263, 9.516, 8.715], [6.666, 4.734, 7.559], [5.213, 7.354, 9.016], [0.144, 5.149, 12.171], [4.788, 8.552, 5.272], [3.918, 10.281, 11.63], [4.996, 5.817, 9.647], [4.737, 2.256, 7.039], [6.313, 9.63, 12.45], [1.644, 3.34, 8.57], [6.424, 5.077, 5.965], [7.012, 0.615, 12.373], [0.193, 10.116, 14.339], [2.372, 1.57, 13.211], [1.018, 3.843, 12.555], [8.926, 6.031, 7.829], [8.643, 1.626, 8.767], [3.774, 10.405, 6.545], [4.318, 4.76, 13.751], [8.226, 6.138, 11.192], [4.245, 7.67, 7.776], [7.83, 5.786, 5.464], [5.119, 8.441, 10.205], [1.404, 4.589, 6.328], [0.409, 6.243, 13.368], [10.117, 8.55, 10.874], [8.938, 6.659, 6.319], [8.978, 0.225, 6.547], [-0.239, 1.638, 12.768], [2.813, 1.052, 8.626], [0.362, 5.47, 10.604], [2.49, 2.393, 9.548], [1.576, 1.934, 10.79], [3.986, 4.945, 10.58], [7.026, 6.754, 11.993], [8.029, 9.513, 7.105], [5.563, 0.965, 16.207], [9.576, 1.388, 22.122], [4.328, 9.222, 21.021], [0.829, 7.783, 22.546], [6.077, 1.387, 22.123], [0.948, 3.056, 16.833], [9.576, 6.638, 22.121], [4.482, 9.418, 18.674], [2.578, 8.105, 20.729], [7.826, 9.225, 21.024], [2.577, 6.635, 22.118], [6.582, 6.86, 17.363], [0.823, 5.342, 22.488], [0.827, 3.971, 21.02], [9.672, 5.123, 18.49], [7.822, 5.344, 22.495], [2.469, 0.347, 18.319], [0.782, 9.387, 18.911], [7.828, 2.537, 22.548], [0.907, 6.554, 18.776], [6.077, 2.857, 20.733], [3.248, 5.796, 14.294], [7.828, 7.786, 22.549], [4.326, 7.783, 22.547], [7.825, 3.974, 21.023], [0.958, 4.055, 18.776], [8.085, 7.819, 16.335], [6.105, 0.302, 18.226], [7.759, 9.652, 19.009], [2.577, 2.855, 20.728], [4.325, 2.534, 22.547], [0.641, 7.957, 17.384], [7.822, 0.095, 22.497], [9.565, 0.136, 20.538], [6.997, 8.17, 14.586], [6.548, 9.307, 16.844], [0.829, 2.533, 22.546], [2.572, 0.131, 20.536], [2.623, 5.492, 18.346], [4.448, 8.264, 15.75], [10.204, 7.554, 15.364], [4.318, 2.711, 16.473], [0.714, 1.36, 18.178], [2.085, 8.461, 14.28], [9.848, 1.654, 15.476], [0.827, 9.221, 21.02], [9.575, 8.109, 20.733], [6.072, 0.134, 20.537], [0.823, 0.092, 22.49], [4.327, 3.972, 21.02], [2.573, 5.38, 20.536], [7.911, 1.315, 17.665], [5.807, 4.145, 16.722], [6.077, 6.635, 22.122], [6.071, 5.384, 20.535], [5.941, 5.238, 18.449], [4.206, 1.456, 18.252], [0.449, 4.595, 15.695], [4.327, 0.092, 22.492], [9.295, 6.83, 17.611], [6.078, 8.108, 20.734], [4.311, 4.168, 18.957], [9.564, 5.384, 20.536], [5.706, 9.75, 15.031], [9.463, 0.134, 18.424], [9.576, 2.859, 20.733], [2.577, 1.386, 22.12], [2.132, 10.461, 14.949], [4.326, 5.341, 22.491], [2.25, 6.865, 16.681], [7.772, 4.499, 18.946], [2.777, 3.992, 16.943], [6.184, 7.106, 13.403], [0.393, 8.211, 13.844], [2.074, 9.592, 16.762], [4.297, 3.32, 14.498], [4.685, 7.888, 12.864], [8.469, 2.405, 16.366], [3.06, 7.267, 15.148], [8.3, 5.873, 15.287], [9.458, 9.325, 16.948], [4.091, 1.061, 12.814], [7.595, 2.984, 15.03], [9.451, 3.451, 17.351], [4.312, 6.614, 18.454], [8.1, 0.506, 13.648], [5.779, 1.598, 12.698], [10.046, 5.809, 14.925], [5.028, 8.014, 17.53], [6.959, 4.603, 15.252], [4.024, 0.042, 14.281], [2.43, 1.586, 16.195]]}, "run_times": ["melt and quench of 2 cells with the learned potential PET-MAD, 64 runs (164 atoms): 2,020 to 6,448 s each on 4 vCPUs (AMD EPYC, Intel Xeon).", "r²SCAN relaxation, 128 runs (164 atoms): 102 to 666 s each on 16 vCPUs (AMD EPYC, Intel Xeon).", "HSE06 single point, 4 runs (164 atoms): 408 to 1,128 s each on 16 vCPUs (AMD EPYC, Intel Xeon)."]}